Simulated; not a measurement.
{"formula": "AgZnF5", "space_group": "P-1", "property": "magnetic ground state among collinear orders", "method": {"name": "r²SCAN", "program": "dft", "known_error": "On insulators without a U in our tests, it told rightly whether a magnet has a net moment or is an antiferromagnet in 124 of 135, missed measured ordered moments by 0.4 μB on average, and gave an order to 9 of 22 that really have none. Its competing phases and elements may have used any of our builds. Put on one zero, their energies agreed within 0.13 meV per atom in nine of ten, but about one magnetic run in fifty ended in another state."}, "notes": ["In our tests on oxides and fluorides of Cu or Ag that is beyond divalent, the gap in r²SCAN was typically 45 to 65% narrower than HSE06's, which may itself be too wide."], "structure": {"cell": {"a": 5.007, "b": 6.095, "c": 7.124, "alpha": 100.56, "beta": 88.02, "gamma": 100.27}, "sites": [["Ag", "1a", 0, 0, 0], ["Ag", "1g", 0, 0.5, 0.5], ["Zn", "2i", 0.4795, 0.325, 0.8215], ["F", "2i", 0.2177, 1.0266, 0.7694], ["F", "2i", 0.1797, 0.46, 0.7225], ["F", "2i", 0.2612, 0.8521, 0.0979], ["F", "2i", 0.3127, 0.3729, 0.0825], ["F", "2i", 0.3344, 0.6844, 0.4324]], "relaxed_in": "r²SCAN", "starting_structure": "a calculated one from the Alexandria database"}, "values": {"magnetic_order": "none", "kind_of_order_is_decided_in_this_method": true, "net_moment_μB_per_formula_unit": 0.0}, "ground_state": {"method": "r²SCAN", "program": "dft", "energy_above_hull_meV_per_atom": 46}, "notes_on_the_results": {"notes": ["No lower state came from starting with parallel or opposed spins."]}}